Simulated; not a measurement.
{"step": "H in the O vacancy + H on a nearby anion → the vacancy + H₂, in a cell of charge +2", "site": "a vacancy of O", "place": "2.4 Å into the amorphous InGaZnO₄ from interface 1, amorphous InGaZnO₄ under amorphous HfO₂", "stack": "amorphous HfO₂ on amorphous InGaZnO₄", "series": ["the reactions of one O vacancy (at O227, a vacancy of O) in a stack of amorphous HfO₂ on amorphous InGaZnO₄, by the reagent", "the step H in the O vacancy + H on a nearby anion → the vacancy + H₂, in a cell of charge +2, at the O vacancy of amorphous InGaZnO₄ in a stack of amorphous HfO₂ on amorphous InGaZnO₄, by its depth at interface 1, amorphous InGaZnO₄ under amorphous HfO₂", "H in the O vacancy + H on a nearby anion → the vacancy + H₂, in a cell of charge +2, at the vacancy that O227 leaves in a stack of amorphous HfO₂ on amorphous InGa₃Zn₂O₈, and in stacks made from the same glass, by the channel's share of In among In and Ga"], "model": "The clean cell has 260 atoms and is 11.0 × 11.0 Å in the plane. It repeats 14 Å of amorphous InGaZnO₄ and 12 Å of amorphous HfO₂, with no vacuum. The periodic stack has 14 Å of amorphous InGaZnO₄ and 12 Å of amorphous HfO₂, with two abrupt interfaces and no hydrogen. Both glasses were melted and quenched together, with walls to keep their cations from mixing, on the learned potential NEP89, and then annealed on the learned potential PET-MAD, while a restraint kept the layers from polarising along the normal. This one was chosen from 8 that r²SCAN relaxed, by their energies, gaps, built-in fields and odd coordinations. r²SCAN aged it by keeping whichever of 280 local disturbances lowered it, and relaxed its atoms and its period at a fixed area. It is one model of many possible local structures.", "method": "Plane-wave PAW DFT in our DFT code, with waves that fade out about a cutoff of 510 eV and end at 561, the one k-point (¼, ¼, ¼) and 0.01 eV of Gaussian smearing. A model of springs sketched routes for this step, with its possible partners and the sides from which they meet. A learned potential followed those, and proposed 4 routes. The meta-GGA r²SCAN took a single point at each one's top, and relaxed the ends of each, with all atoms free in a fixed lattice. It ran a climbing-image nudged elastic band of five inner images on 2 of them, and the one with about the lowest top is given, with a preference for the named bonds and for low ends. That path dipped under an end, so it was run again from the dip. The screened hybrid HSE06 then relaxed that route's ends and band again. The values in the double range-separated hybrid HISS are single points on HSE06's structures. A charge's periodic images are removed by this study's own solution of Komsa and Pasquarello's model for layered dielectrics. A band edge is the bulk's in the same functional, lined up by the potential in its layer. Every functional's start, top and end were solved with a search for lower electronic states. This is one step at one site of one model, and another mechanism can be lower. The energies have no vibrations, tunnelling or temperature.", "known_errors": "Against 10 measured activation energies of H₂'s reaction with dangling bonds and of the H's loss, with zero-point terms, HSE06 was 0.35 eV off on average (16% of their size). That missed our marks, but beat predicting no change between like cases. The others' mean misses were: HISS 0.36 eV (17%), r²SCAN 0.39 eV (18%). At the Si and Ge of a channel, its barriers counted from H₂ in the gas were on average 0.33 eV too low (21%), and its energies to free an H atom 0.48 eV too high (18%). Some of the measured barriers count from H₂ dissolved in the oxide, which could move that first error by 0.1 eV (6%) either way. Those are all in Si, SiGe, SiC or SiO₂, and no other material's, passivant's or step's energy was checked. In 162 cases drawn at random, a wider search from another seed found a top over 0.1 eV lower in r²SCAN for 11, by up to 1.05 eV (65% of its barrier). In 124 cases, VASP's r²SCAN barrier on the same structures differed by 0.01 eV on average (0.9%).", "notes": ["The two paths differ in whether In34–O95 changes, so some of the functionals' spread may come from that."], "conventions": "The reaction energy is the end's less the start's. Each is this route's own local minimum, with the reactants or the products side by side, and their lowest form can lie well under it. Atoms keep their numbers in the clean stack, but for added ones and the site's own H, which follow those, and z runs across the layers. Each near atom is given in one periodic image, so a bond may cross the cell's edge. An IAO charge is an atom's charge in our DFT code's intrinsic atomic orbitals. This thin cell's gap is wider than the bulk's, so it can hold a carrier on atoms that it would leave in a thick layer.", "bonds_in_HSE06": {"broken": ["Ga12–H261", "O95–H262"], "formed": ["Ga12–O249", "In34–O95", "H261–H262"]}, "barrier_eV": {"HSE06": 1.0, "HISS": 1.07, "r²SCAN": 0.91}, "reverse_barrier_eV": {"HSE06": 0.57, "HISS": 0.52, "r²SCAN": 0.64}, "reaction_energy_eV": {"HSE06": 0.43, "HISS": 0.54, "r²SCAN": 0.27}, "agreement_of_the_functionals": {"spread_of_the_barrier": "0.16 eV, or 16% of HSE06's barrier", "all_give_the_reaction_energy_one_sign": true}, "paths": {"HSE06": {"distance_along_it_angstrom": [0.0, 0.7, 1.25, 1.9, 2.66, 3.14, 3.43], "uncorrected_energy_eV": [0.0, 0.07, 0.25, 1.0, 0.64, 0.45, 0.44], "lengths_angstrom": {"Ga12–O249": [3.5, 3.37, 3.22, 2.96, 2.34, 2.02, 2.01], "Ga12–H261": [1.58, 1.59, 1.6, 1.89, 2.52, 2.76, 2.77], "In21–H261": [2.46, 2.58, 2.71, 2.85, 2.7, 2.66, 2.68], "In26–H261": [2.52, 2.75, 2.91, 2.85, 2.9, 3.05, 3.2], "In34–O95": [2.46, 2.42, 2.4, 2.24, 2.16, 2.16, 2.16], "Zn57–H261": [2.74, 2.72, 2.77, 2.79, 2.7, 2.62, 2.54], "O95–H262": [0.97, 0.97, 0.99, 1.48, 2.0, 2.14, 2.19], "O196–H262": [1.78, 2.06, 2.27, 2.39, 2.42, 2.49, 2.55], "H261–H262": [2.0, 1.69, 1.42, 0.85, 0.75, 0.75, 0.75]}}, "r²SCAN": {"distance_along_it_angstrom": [0.0, 0.69, 1.29, 1.92, 2.48, 2.99, 3.52], "uncorrected_energy_eV": [0.0, 0.08, 0.28, 0.91, 0.63, 0.33, 0.28], "lengths_angstrom": {"Ga12–O249": [3.49, 3.36, 3.19, 2.91, 2.49, 2.07, 2.02], "Ga12–H261": [1.58, 1.59, 1.6, 1.89, 2.35, 2.71, 2.76], "In21–H261": [2.43, 2.55, 2.72, 2.85, 2.74, 2.66, 2.66], "In26–H261": [2.48, 2.68, 2.85, 2.82, 2.82, 2.88, 3.12], "Zn57–H261": [2.75, 2.72, 2.79, 2.8, 2.75, 2.71, 2.57], "O95–H262": [0.98, 0.97, 1.0, 1.46, 1.89, 2.11, 2.22], "O196–H262": [1.78, 2.03, 2.28, 2.4, 2.42, 2.43, 2.53], "H261–H262": [2.05, 1.75, 1.4, 0.86, 0.76, 0.75, 0.75]}}}, "hydrogen's_vibrations_in_r²SCAN": {"moving_atoms_with_all_others_held": ["H261", "H262"], "harmonic_modes_per_cm": {"start": [657, 766, 918, 985, 1880, 3329], "top": ["213i", 471, 974, 1177, 1372, 2563], "end": [310, 345, 492, 599, 655, 4272]}, "zero_point_energy_to_add_eV": {"barrier": {"H": -0.123, "D": -0.087}, "reverse_barrier": {"H": -0.007, "D": -0.005}, "reaction_energy": {"H": -0.115, "D": -0.082}}}, "rates": {"about": "Estimates as (kT/h) exp(−barrier/kT), with any zero-point term above, and with no entropy or tunnelling. They are for atoms that already lie as at that end, so the supply of a reactant isn't in them. A barrier under 0.15 eV has none, nor has a path with no top between its ends, or an end that is held or that lies over a dip. The isotope ratio is from the harmonic partition functions of the modes above. An error of 0.1 eV is a factor of 18 at 125 °C, and of 6 at 400 °C.", "forward at 125 °C": {"log10_per_second": {"HSE06": 1.8, "HISS": 0.9, "r²SCAN": 3.0}, "spread_in_decades": 2.1, "rate_over_that_with_D_for_every_moving_H": 3.0}, "forward at 400 °C": {"log10_per_second": {"HSE06": 6.6, "HISS": 6.1, "r²SCAN": 7.3}, "spread_in_decades": 1.2, "rate_over_that_with_D_for_every_moving_H": 2.1}, "reverse at 125 °C": {"log10_per_second": {"HSE06": 5.8, "HISS": 6.4, "r²SCAN": 4.9}, "spread_in_decades": 1.5, "rate_over_that_with_D_for_every_moving_H": 1.8}, "reverse at 400 °C": {"log10_per_second": {"HSE06": 8.9, "HISS": 9.3, "r²SCAN": 8.4}, "spread_in_decades": 0.9, "rate_over_that_with_D_for_every_moving_H": 1.8}}, "electrons_in_HSE06": {"gap of amorphous InGaZnO₄, eV": 2.62, "start": {"iao_charges": {"H261": -0.19, "H262": 0.35, "Ga12": 0.92, "In26": 1.19, "Zn57": 1.51, "In21": 1.18, "O196": -0.81}}, "top": {"iao_charges": {"H261": -0.11, "H262": 0.17, "Ga12": 1.09, "In26": 1.2, "Zn57": 1.51, "In21": 1.18, "O196": -0.8}}, "end": {"iao_charges": {"H261": 0.0, "H262": 0.03, "Ga12": 1.11, "In26": 1.19, "Zn57": 1.52, "In21": 1.18, "O196": -0.8}}}, "ends_in_HSE06": {"start": [{"atom": "H261", "bonds_angstrom": {"Ga12": 1.581}}, {"atom": "H262", "bonds_angstrom": {"O95": 0.974}}, {"atom": "Ga12", "bonds_angstrom": {"H261": 1.581, "O212": 1.809, "O112": 1.838, "O196": 1.854}, "bond_angles_degrees": [92.4, 103.9, 105.5, 111.8, 120.5, 121.5]}, {"atom": "In26", "bonds_angstrom": {"O95": 2.118, "O251": 2.135, "O211": 2.137, "O191": 2.185, "O105": 2.192}}, {"atom": "Zn57", "bonds_angstrom": {"O85": 1.884, "O117": 1.973, "O113": 1.974, "O257": 2.125}, "bond_angles_degrees": [86.9, 88.4, 98.7, 108.7, 123.4, 139.2]}, {"atom": "In21", "bonds_angstrom": {"O85": 2.087, "O197": 2.107, "O213": 2.111, "O237": 2.111}, "bond_angles_degrees": [97.1, 99.0, 102.4, 109.1, 118.3, 132.4]}, {"atom": "O196", "bonds_angstrom": {"Ga12": 1.854, "In34": 2.133, "In23": 2.167}, "bond_angles_degrees": [96.6, 123.1, 139.2]}], "end": [{"atom": "H261", "bonds_angstrom": {"H262": 0.749}}, {"atom": "H262", "bonds_angstrom": {"H261": 0.749}}, {"atom": "Ga12", "bonds_angstrom": {"O112": 1.849, "O196": 1.854, "O212": 1.901, "O249": 2.01}, "bond_angles_degrees": [83.7, 87.5, 106.9, 112.2, 115.0, 140.0]}, {"atom": "In26", "bonds_angstrom": {"O95": 2.028, "O251": 2.135, "O211": 2.136, "O191": 2.209, "O105": 2.235}}, {"atom": "Zn57", "bonds_angstrom": {"O85": 1.87, "O117": 1.977, "O113": 1.994, "O257": 2.122}, "bond_angles_degrees": [85.9, 89.6, 99.7, 107.2, 121.4, 140.3]}, {"atom": "In21", "bonds_angstrom": {"O85": 2.053, "O197": 2.097, "O237": 2.126, "O213": 2.126, "O82": 2.478}}, {"atom": "O196", "bonds_angstrom": {"Ga12": 1.854, "In34": 2.142, "In23": 2.175}, "bond_angles_degrees": [101.6, 126.2, 127.0]}]}, "near_atoms_in_HSE06_angstrom": {"start": {"H262": [-0.56, -0.8, -0.25], "H261": [0.36, 0.88, 0.33], "O95": [-1.5, -0.84, -0.51], "Ga12": [1.6, 0.12, -0.29], "O196": [0.99, -1.63, -0.48], "In26": [-2.03, 1.21, -0.38], "Zn51": [-1.62, -2.41, 0.89], "O85": [-1.05, 1.73, 2.01], "Zn57": [-0.49, 0.13, 2.83], "In34": [-0.26, -2.26, -2.09], "O112": [2.08, 1.1, -1.77], "O212": [2.8, -0.36, 0.97], "O211": [-1.18, 1.7, -2.28], "O257": [-2.11, -1.12, 2.25], "In23": [1.66, -2.33, 1.46], "O113": [1.14, -0.98, 2.98], "O197": [0.99, 3.38, -0.47], "In21": [0.54, 3.01, 1.56], "O251": [-1.81, 3.3, -0.02], "O209": [-1.12, -3.55, -0.67], "O237": [2.11, 1.89, 2.42], "Ga8": [1.35, 0.52, -3.41], "Ga20": [2.64, 2.75, -1.0], "O191": [-3.77, 1.2, 0.94], "In29": [-0.73, 3.62, -1.83], "O105": [-3.73, 0.68, -1.67], "O235": [2.57, -0.86, -3.7], "Zn47": [-2.8, 1.26, -3.27], "Ga2": [4.48, -1.18, 0.71], "O117": [-0.92, -0.35, 4.69], "O90": [4.09, -2.8, -0.06], "O249": [5.06, -0.11, -0.75], "O82": [2.8, 4.3, 1.55], "Hf174": [-2.62, -1.34, 4.45], "O213": [-0.27, 4.9, 2.0], "Zn60": [2.11, 5.22, 3.03]}, "top, those over 0.1 Å from the start": {"H262": [0.0, 0.0, 0.0], "H261": [0.58, 0.54, 0.32], "O95": [-1.18, -0.72, -0.5], "Ga12": [2.04, -0.24, -0.6], "O196": [1.32, -1.89, -0.64], "In26": [-2.09, 1.13, -0.51], "Zn51": [-1.44, -2.15, 0.85], "O85": [-0.93, 1.81, 2.09], "Zn57": [-0.41, 0.21, 2.9], "In34": [-0.32, -2.12, -2.02], "O211": [-1.24, 1.71, -2.39], "O257": [-2.04, -1.02, 2.29], "O197": [0.92, 3.22, -0.46], "In21": [0.61, 3.09, 1.61], "O251": [-1.87, 3.19, -0.05], "O209": [-1.18, -3.46, -0.66], "O105": [-3.79, 0.62, -1.72], "Zn47": [-2.89, 1.26, -3.33], "Ga2": [4.57, -1.24, 0.8]}, "end, those over 0.1 Å from the start": {"H262": [0.32, 0.22, 0.27], "H261": [0.84, 0.57, 0.69], "O95": [-1.38, -0.85, -0.61], "Ga12": [2.77, -0.49, -0.98], "O196": [1.47, -1.8, -0.77], "In26": [-2.09, 1.05, -0.52], "Zn51": [-1.46, -2.17, 0.81], "O85": [-0.94, 1.83, 2.15], "Zn57": [-0.4, 0.19, 2.87], "In34": [-0.26, -2.07, -1.99], "O212": [2.91, -0.45, 0.91], "O211": [-1.29, 1.67, -2.4], "O257": [-2.04, -1.02, 2.27], "In23": [1.67, -2.27, 1.35], "O197": [0.91, 3.24, -0.46], "In21": [0.6, 3.07, 1.61], "O251": [-1.89, 3.12, -0.06], "Ga20": [2.58, 2.67, -0.95], "O191": [-3.82, 1.13, 0.84], "O105": [-3.93, 0.6, -1.7], "O235": [2.65, -0.89, -3.39], "Zn47": [-2.96, 1.23, -3.31], "Ga2": [4.59, -1.31, 0.9], "O90": [4.18, -2.88, 0.01], "O249": [4.77, -0.28, -0.92]}}, "other_routes_in_r²SCAN": ["Its top lies 0.55 eV over the given one's."], "run_times": ["r²SCAN relaxation in our DFT code (260 atoms): 120 s on 16 vCPUs (AMD EPYC).", "r²SCAN single point with a search for lower states in our DFT code, 4 runs (260 to 261 atoms): 162 to 608 s each on 32 vCPUs (AMD EPYC, Intel Xeon).", "sketches of the reaction's routes from a model of springs: 4 s on 2 vCPUs (AMD EPYC).", "searches for saddles and their ends with a learned potential, and not DFT (261 atoms): 37 s on one shared H100.", "r²SCAN single point in our DFT code, 4 runs (261 atoms): 99 to 139 s each on 16 vCPUs (Intel Xeon).", "r²SCAN relaxation of a reaction's end in our DFT code, 10 runs (261 atoms): 226 to 638 s each on 16 vCPUs (AMD EPYC, Intel Xeon).", "r²SCAN elastic band in our DFT code, 3 runs (261 atoms): 920 to 2,213 s each on 32 vCPUs (Intel Xeon).", "HSE06 relaxation in our DFT code (260 atoms): 395 s on 32 vCPUs (AMD EPYC).", "HSE06 single point with a search for lower states in our DFT code (260 atoms): 70 s on one H100.", "HSE06 relaxation of a reaction's end in our DFT code, 2 runs (261 atoms): 23 s each on one H200.", "HSE06 elastic band in our DFT code (261 atoms): 144 s on one H200.", "HSE06 single point with a search for lower states in our DFT code, 3 runs (261 atoms): 59 to 67 s each on one H200.", "HISS single point with a search for lower states in our DFT code, 4 runs (260 to 261 atoms): 78 to 98 s each on one H200.", "r²SCAN displacements of hydrogen in our DFT code, 3 runs (261 atoms): 534 to 701 s each on 16 vCPUs (AMD EPYC, Intel Xeon)."]}